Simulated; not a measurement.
{"formula": "Mg2AlO2(BO3)", "space_group": "Pbam", "property": "refractive index and optical absorption", "method": {"name": "r²SCAN by independent particles, moved to HSE06's gap, without excitons, local fields, phonons or spin–orbit coupling", "program": "dft", "known_error": "In our tests on 54 crystals with direct gaps over 1.2 eV, it missed the refractive index measured below the gap by 3% on average, while Abbe numbers were about a quarter too high, and absorption near the edge was often only half the measured."}, "notes": ["The onsets share the error of HSE06's gap. In our tests on 19 crystals other than halides to which it gave over 6 eV, HSE06 missed the measured gap, mostly an edge of absorption, by 0.65 eV on average, and was usually too narrow.", "The remaining notes are on the crystal's structure and ground state.", "The gap in r²SCAN is typically 20 to 30% too narrow, by our tests."], "values": {"refractive_index_at_long_wavelengths": 1.67, "electronic_permittivity": 2.79, "refractive_index_at_589_nm": 1.68, "refractive_index_at_589_nm_by_polarisation": {"along a": 1.69, "along b": 1.69, "along c": 1.66}, "birefringence_at_long_wavelengths": 0.029, "birefringence_at_589_nm": 0.03, "abbe_number": 80, "onset_of_direct_absorption_at_1_per_μm_eV": 7.36, "onset_above_band_gap_eV": 0.09, "onset_of_direct_absorption_at_10_per_μm_eV": 8.02, "direct_absorption_at_589_nm_per_μm": 0, "efficiency_of_an_ideal_solar_cell_0.5_μm_thick_by_direct_absorption_percent": 0.0}, "structure": {"cell": {"a": 9.192, "b": 12.071, "c": 2.899}, "sites": [["Mg", "2a", 0, 0, 0], ["Mg", "2d", 0, 0.5, 0.5], ["Mg", "4g", 0.0014, 0.2794, 0], ["Al", "4h", 0.2392, 0.8857, 0.5], ["B", "4h", 0.2316, 0.14, 0.5], ["O", "4g", 0.1149, 0.8573, 0], ["O", "4g", 0.1261, 0.4232, 0], ["O", "4h", 0.12, 0.6418, 0.5], ["O", "4h", 0.1545, 0.0412, 0.5], ["O", "4h", 0.1574, 0.24, 0.5]], "relaxed_in": "r²SCAN", "starting_structure": "a guess, made by putting other elements into another crystal's structure, and relaxing or resizing it with learned potentials"}, "ground_state": {"method": "r²SCAN", "program": "dft", "energy_above_hull_meV_per_atom": 3, "magnetic_order": "none"}, "notes_on_the_results": {"notes": ["Every transition is moved up by 1.02 eV, which makes the least direct gap 7.30 eV, as in HSE06. The band gap in HSE06 is 7.27 eV, and without phonons nothing is absorbed between the two.", "The transition across r²SCAN's least direct gap, at Γ, is allowed: its Kane energy 2|p|²/m is 2.94 eV, as a mean over polarisations (0.00 along a, 8.8 along b and 0.00 along c). Another strong transition lies only 0.13 eV higher, and isn't counted.", "Some polarisation reaches 1 per μm at 7.30 eV, and at 7.98 eV all of them do, a spread of 0.68 eV. By axis, it is first reached at 7.43 eV along a, 7.30 eV along b and 7.98 eV along c.", "Up to 14 eV, the mean ε₂, smoothed, has peaks of 1.3 at 8.7 eV, 2.7 at 11.6 eV and 3.4 at 13.1 eV."]}, "run_times": {"this_property": ["HSE06 single point with band energies (36 atoms, 24 k-points, bands at 5 k-points): 26 s on 16 vCPUs (AMD EPYC).", "r²SCAN single point with independent-particle optics, 2 runs (36 atoms, 60 k-points): 33 s (1 k-point for the optics, 61 empty bands) and 13 min (87 empty bands) on 4 vCPUs (AMD EPYC).", "Together these used 63 vCPU-minutes."]}}